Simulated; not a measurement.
{"formula": "Sr3NiInO6", "space_group": "P2_1/c", "property": "Bader charges", "method": {"name": "r²SCAN+U (U = 2.4 eV on Ni), with Bader's analysis of the density", "program": "our DFT code", "known_error": "In our tests on over 100 crystals, our DFT code's and VASP's mean charges of an element differed by 0.01 e in the median, and by about 0.3 e at most, in perchlorates, where our DFT code's match a calculation with all the electrons."}, "notes": ["Sites are numbered by element in the order of the structure's list, and are given only where an element's atoms differ by 0.05 e or more.", "A Bader charge is not an oxidation state: in a salt it's usually smaller, and in an alloy it also counts how the atoms share the space.", "Our own script averages the atoms' charges, and gives any maximum of the density on a bond between two like atoms of a non-metal or metalloid to those atoms.", "The remaining notes are on the crystal's structure and ground state.", "In our tests on oxides, the gap in r²SCAN with a U missed measured ones by 0.5 eV on average, and was about as often too wide as too narrow.", "r²SCAN+U can choose the wrong magnetic order, or give one to a crystal that really has none."], "caution": "The crystal's structure or ground state is in some doubt; see the notes after the results.", "values": {"mean_charges_e": {"Sr": 1.59, "Ni": 1.35, "In": 1.82, "O": -1.32}, "charges_of_unlike_sites_e": {"O1": -1.29, "O2": -1.38, "O3": -1.3, "O4": -1.37, "O5": -1.29, "O6": -1.31}, "mean_basin_volumes_Å3": {"Sr": 15.9, "Ni": 7.6, "In": 13.0, "O": 13.5}}, "structure": {"cell": {"a": 9.358, "b": 9.65, "c": 6.618, "beta": 93.52}, "sites": [["Sr", "4e", 0.0578, 0.1857, 0.6157], ["Sr", "4e", 0.2555, 0.6291, 0.2596], ["Sr", "4e", 0.4266, 0.1859, 0.8765], ["Ni", "2a", 0, 0, 0], ["Ni", "2d", 0.5, 0, 0.5], ["In", "4e", 0.2482, 0.5022, 0.755], ["O", "4e", 0.0184, 0.0624, 0.2761], ["O", "4e", 0.1341, 0.6698, 0.6018], ["O", "4e", 0.1796, 0.0965, 0.963], ["O", "4e", 0.2999, 0.0996, 0.5401], ["O", "4e", 0.3902, 0.6596, 0.9198], ["O", "4e", 0.4719, 0.0625, 0.2157]], "relaxed_in": "r²SCAN+U (U = 2.4 eV on Ni)", "starting_structure": "a calculated one from the Alexandria database"}, "ground_state": {"method": "r²SCAN+U", "program": "our DFT code", "energy_above_hull_meV_per_atom": 0, "magnetic_order": "ferromagnetic", "kind_of_order_is_decided_in_this_method": false}, "notes_on_the_results": {"notes": ["The remaining notes are on the crystal's structure and ground state.", "The magnetic order is undecided, since the lowest states are too close to rank with confidence.", "The gap depends on the order: in r²SCAN+U and on the same k-points, another state, with opposed spins and no net moment, has a gap that is 0.07 eV wider."]}, "run_times": {"this_property": ["Our DFT code, r²SCAN+U single point with Bader charges (44 atoms, 64 k-points, spin-polarised): 95 s on 16 vCPUs (AMD EPYC)."]}}